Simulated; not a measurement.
{"formula": "SrNi2In", "space_group": "Pmma", "property": "relaxed structure and formation energy", "method": {"name": "r²SCAN", "program": "dft", "known_error": "On magnetic metals in our tests, it missed measured formation enthalpies by 0.08 eV per atom and volumes by 2% on average. Its competing phases and elements may have used any of our builds. Put on one zero, their energies agreed within 0.13 meV per atom in nine of ten, but about one magnetic run in fifty ended in another state."}, "notes": ["A learned potential took the relaxation's first steps, and DFT finished it. No distortion of lower symmetry was looked for, except any that an order of spins or orbitals brings, so the crystal may be unstable against one.", "The hull is built from a list of measured and predicted phases of these elements, in the same method. Most of those were relaxed by a learned potential and then loosely by DFT, which in a few left the potential's cell as it was.", "In our tests the cohesive energies of 22 transition metals missed by 0.4 eV per atom on average, and a compound carries its elements' errors in proportion.", "The states at the Fermi level are averaged over about 0.1 eV.", "A label such as Ni1 counts that element's sites, in the structure's order.", "The formation energy is relative to fcc Sr (ferromagnetic in r²SCAN, unlike the real metal; the moments lower that metal by about 8 meV per Sr atom), ferromagnetic fcc Ni and tetragonal In.", "Our list of phases has no other structure of this formula, so none was compared."], "caution": "Some of these results are doubtful; see the notes after them.", "values": {"formation_energy_eV_per_atom": -0.203, "energy_above_hull_meV_per_atom": 79, "cohesive_energy_eV_per_atom": 3.58, "band_gap_eV": 0.0, "states_at_fermi_level_per_eV_per_atom": 0.74, "unenhanced_sommerfeld_coefficient_mJ_per_K2_per_mol_of_atoms": 1.75, "density_g_per_cm3": 6.67, "volume_Å3_per_atom": 19.9, "magnetic_order": "ferromagnetic", "kind_of_order_is_decided_in_this_method": false, "net_moment_μB_per_formula_unit": 0.23, "dimensions_of_bonding": 3, "is_polar": false, "nearest_neighbours_Å": {"Ni–Ni": 2.5, "Ni–In": 2.63, "Sr–Ni": 2.84}, "neighbours": {"Sr": "7 Ni (1 at 2.84, 2 at 3.10 and 4 at 3.28 Å) and 6 In (4 at 3.33 and 2 at 3.55 Å)", "Ni1": "6 Ni (4 at 2.50 and 2 at 2.65 Å), 2 In at 2.64 Å and 4 Sr at 3.28 Å [icosahedron]", "Ni2": "6 Ni (4 at 2.50 and 2 at 2.92 Å), 2 In at 2.63 Å and 3 Sr (1 at 2.84 and 2 at 3.10 Å)", "In": "4 Ni (2 at 2.63 and 2 at 2.64 Å) and 6 Sr (4 at 3.33 and 2 at 3.55 Å)"}, "shortest_distances_of_other_pairs_Å": {"In–In": 3.89, "Sr–Sr": 3.99}, "lowest_mixture_of_other_formulas": [{"formula": "SrIn", "space_group": "Fdd2", "share_of_atoms": 0.5, "formation_energy_eV_per_atom": -0.564, "structure_is_from": "the Materials Project"}, {"formula": "Ni", "share_of_atoms": 0.5}], "energy_above_that_mixture_meV_per_atom": 79}, "structure": {"cell": {"a": 5.293, "b": 4.052, "c": 7.425}, "sites": [["Sr", "2e", 0.25, 0, 0.2991], ["Ni", "2b", 0, 0.5, 0], ["Ni", "2e", 0.25, 0, 0.9172], ["In", "2f", 0.25, 0.5, 0.6919]], "relaxed_in": "r²SCAN", "before_relaxation": {"source": "a calculated one from the Open Quantum Materials Database", "space_group": "Pmma", "cell": {"a": 5.283, "b": 4.098, "c": 7.344}, "sites": [["Sr", "2e", 0.25, 0, 0.2976], ["Ni", "2b", 0, 0.5, 0], ["Ni", "2e", 0.25, 0, 0.911], ["In", "2f", 0.25, 0.5, 0.6803]]}}, "notes_on_the_results": {"notes": ["The relaxed crystal is itself among the listed phases, one from OQMD.", "The magnetic order is undecided, since the lowest states are too close to rank with confidence. DFT often gives a metal weak moments that the real one lacks, so this one's may not be real."]}, "run_times": {"relaxation_and_ground_state": ["The learned potential PET-OMat, first guess at the structure, which DFT may not use (8 atoms): 8 s on 4 vCPUs (AMD EPYC).", "r²SCAN single point, 15 runs (8 atoms): from 8 s (210 k-points, light settings) to 28 s (540 k-points) on 4 vCPUs, summing to 4.5 min.", "r²SCAN single point, 13 runs (spin-polarised): from 12 s (16 atoms, 120 k-points, light settings) to 46 s (32 atoms, 56 k-points, light settings) on 16 vCPUs (AMD EPYC), summing to 4.7 min.", "r²SCAN relaxation, 4 runs (8 atoms): from 15 s (540 k-points, 5 steps) to 29 s (540 k-points, spin-polarised, 4 steps) on 16 vCPUs (AMD EPYC), summing to 90 s.", "r²SCAN single point with band energies (8 atoms, 540 k-points, bands at 250 k-points, spin-polarised): 23 s on 16 vCPUs (AMD EPYC).", "Together these used 2.1 vCPU-hours."]}}